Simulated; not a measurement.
{"formula": "KLiWO4·H2O", "space_group": "Pbca", "property": "a calculation that gave no result", "of": {"calculation": "Bader's analysis"}, "method": {"name": "Bader's analysis, for the crystal as relaxed in r²SCAN", "program": "dft"}, "notes": ["The remaining notes are on the crystal's structure and ground state.", "In a wide-gap oxide of Ti, V, Nb, Ta, Mo or W, the gap in r²SCAN is typically 0 to 15% below the measured edge of absorption, by our tests."], "structure": {"cell": {"a": 7.691, "b": 12.837, "c": 10.628}, "sites": [["K", "8c", 0.1883, 0.1332, 0.197], ["Li", "8c", 0.0132, 0.1768, 0.9317], ["W", "8c", 0.0631, 0.6235, 0.87], ["O", "8c", 0.0334, 0.0031, 0.6669], ["O", "8c", 0.0666, 0.1945, 0.5191], ["O", "8c", 0.0809, 0.7012, 0.7316], ["O", "8c", 0.1384, 0.6056, 0.4462], ["O", "8c", 0.2251, 0.1007, 0.934], ["H", "8c", 0.1597, 0.5302, 0.4431], ["H", "8c", 0.2514, 0.6357, 0.4723]], "relaxed_in": "r²SCAN", "starting_structure": "a measured one from the Crystallography Open Database"}, "ground_state": {"method": "r²SCAN", "program": "dft", "energy_above_hull_meV_per_atom": 0, "magnetic_order": "none"}, "notes_on_the_results": {"notes": ["The DFT code has no result, since this run didn't finish."]}, "run_times": {"this_calculation": ["r²SCAN single point with Bader charges, stopped by an error, 3 runs (80 atoms, 54 k-points): 10 to 16 min each on 16 vCPUs (AMD EPYC), summing to 38 min."]}}